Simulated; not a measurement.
{"material": "Au(111) on WSi₂(001) (molybdenum disilicide structure)", "family": "metal films on silicides and a germanide", "design": {"metal": "Au(111)", "substrate": "WSi2(001)"}, "interface": "Au(111) on WSi₂(001) (molybdenum disilicide structure)", "metal_structure": "fcc", "model": "A clean film on a clean face, at 0 K. It is strained to a common cell with at least six of its atoms to a layer, and never to a smaller one or a multiple of that, even where the two lattices match, so it usually meets the face at many different sites. The work of adhesion is the work to part them, or twice the metal's surface energy if that is less. The contact angle follows from it by the Young–Dupré equation.", "method": "r²SCAN+rVV10 with PAW at 450 eV, in the DFT code. The learned potential PET-MAD searched for the face's reconstruction and the film's placing, and DFT relaxed the lowest that it found, with the ceramic's lower half held and the film's outer layers rigid. There is no dipole correction. Each material's crystal and surface energy, and an insulator's band edges, were calculated once beforehand, and aren't among this design's timed runs.", "check_against_measurements": {"summary": "No measurement of wetting was found for these crystals, so the values are unchecked. On insulating oxides and halides, the same method's changes were 0.73 J/m² off, against 0.84 for predicting none.", "properties": {}}, "work_of_adhesion_J_per_m2": 2.45, "work_to_part_J_per_m2": 2.59, "work_to_part_before_sides_relax_J_per_m2": 2.87, "work_to_part_by_PET_MAD_J_per_m2": 1.77, "given_back_as_sides_relax_J_per_m2": {"film": 0.18, "ceramic": 0.1}, "contact_angle_degrees": 0, "metal_surface_energy_J_per_m2": 1.22, "ceramic_surface_energy_mean_of_both_faces_J_per_m2": 2.97, "first_layer_above_highest_ceramic_atom_angstrom": 2.06, "first_layer_to_nearest_ceramic_atom": {"Au–Si": {"least_angstrom": 2.38, "mean_angstrom": 2.48, "film_atoms": 13, "film_atoms_near_the_least": 13, "near_means_within_angstrom": 0.35}, "Au–W": {"least_angstrom": 3.07, "mean_angstrom": 3.64, "film_atoms": 13, "film_atoms_near_the_least": 5, "near_means_within_angstrom": 0.35}}, "in_the_top_angstrom_of_a_cell_of_the_bare_face": "1 Si", "area_angstrom2": 92.5, "film_principal_strains": [0.0472, -0.0669], "angle_as_laid_between_film_shortest_in_plane_bond_and_face_shortest_repeat_degrees": 5.2, "k_mesh": [4, 2, 1], "crystals": ["WSi₂ is indexed in I4/mmm, with a = 3.205 Å, c = 7.796 Å, as DFT relaxed it. It started from the Crystallography Open Database's entry 1532195, which PET-MAD relaxed first."], "structure_relaxed_by_PET_MAD": {"cell_angstrom": [[3.205, 6.411, 0.0], [-12.822, 3.205, 0.0], [0.0, 0.0, 30.861]], "elements": ["Si", "Si", "Si", "Si", "Si", "Si", "Si", "Si", "Si", "W", "W", "W", "W", "W", "W", "W", "W", "W", "Si", "Si", "Si", "Si", "Si", "Si", "Si", "Si", "Si", "Si", "Si", "Si", "Si", "Si", "Si", "Si", "Si", "Si", "W", "W", "W", "W", "W", "W", "W", "W", "W", "Si", "Si", "Si", "Si", "Si", "Si", "Si", "Si", "Si", "Si", "Si", "Si", "Si", "Si", "Si", "Si", "Si", "Si", "W", "W", "W", "W", "W", "W", "W", "W", "W", "Si", "Si", "Si", "Si", "Si", "Si", "Si", "Si", "Si", "Au", "Au", "Au", "Au", "Au", "Au", "Au", "Au", "Au", "Au", "Au", "Au", "Au", "Au", "Au", "Au", "Au", "Au", "Au", "Au", "Au", "Au", "Au", "Au", "Au", "Au", "Au", "Au", "Au", "Au", "Au", "Au", "Au", "Au", "Au", "Au", "Au", "Au", "Au", "Au", "Au", "Au", "Au", "Au", "Au", "Au", "Au", "Au", "Au", "Au", "Au", "Au"], "positions_angstrom": [[-8.014, 4.808, 5.5], [-8.014, 8.013, 5.5], [-4.808, 4.808, 5.5], [-4.808, 8.013, 5.5], [-1.603, 4.808, 5.5], [-4.808, 1.603, 5.5], [-11.219, 4.808, 5.5], [1.602, 4.808, 5.5], [-1.603, 1.603, 5.5], [-9.616, 3.206, 6.761], [-9.616, 6.411, 6.761], [-6.411, 3.206, 6.761], [-6.411, 6.411, 6.761], [-3.206, 3.206, 6.761], [-3.206, 6.411, 6.761], [-0.0, 0.0, 6.761], [-0.0, 3.206, 6.761], [-0.0, 6.411, 6.761], [-8.014, 4.808, 8.028], [-8.014, 8.014, 8.028], [-4.808, 4.808, 8.028], [-4.808, 8.014, 8.028], [-1.603, 4.808, 8.028], [-4.808, 1.603, 8.028], [-11.219, 4.808, 8.028], [1.603, 4.808, 8.028], [-1.603, 1.603, 8.028], [-9.616, 3.206, 9.328], [-9.616, 6.411, 9.328], [-6.411, 3.206, 9.328], [-6.411, 6.411, 9.328], [-3.205, 3.206, 9.328], [-3.205, 6.411, 9.328], [0.0, 0.0, 9.328], [0.0, 3.206, 9.328], [0.0, 6.411, 9.328], [-8.014, 4.808, 10.631], [-8.014, 8.014, 10.631], [-4.808, 4.808, 10.631], [-4.808, 8.014, 10.631], [-1.603, 4.808, 10.631], [-4.808, 1.603, 10.631], [-11.219, 4.808, 10.631], [1.603, 4.808, 10.631], [-1.603, 1.603, 10.631], [-9.611, 3.21, 11.937], [-9.611, 6.41, 11.936], [-6.41, 3.207, 11.936], [-6.41, 6.417, 11.928], [-3.204, 3.204, 11.936], [-3.204, 6.411, 11.912], [-0.001, -0.0, 11.935], [-0.001, 3.201, 11.938], [0.003, 6.405, 11.928], [-8.002, 4.803, 13.26], [-8.015, 8.029, 13.254], [-4.818, 4.802, 13.243], [-4.8, 8.04, 13.245], [-1.607, 4.78, 13.242], [-4.796, 1.608, 13.242], [-11.217, 4.807, 13.253], [1.61, 4.791, 13.253], [-1.61, 1.605, 13.257], [-9.602, 3.22, 14.533], [-9.614, 6.418, 14.522], [-6.388, 3.212, 14.514], [-6.415, 6.442, 14.481], [-3.23, 3.2, 14.51], [-3.206, 6.411, 14.427], [3.203, 6.404, 14.52], [-0.015, 3.191, 14.534], [0.004, 6.378, 14.477], [-7.966, 4.827, 15.827], [-8.001, 8.005, 15.828], [-4.786, 5.053, 15.808], [-4.754, 8.002, 15.82], [-1.651, 4.821, 15.812], [-4.822, 1.366, 15.801], [-11.218, 4.808, 15.777], [1.6, 4.816, 15.829], [-1.643, 1.582, 15.82], [-4.364, 8.475, 18.183], [-1.386, 12.184, 18.215], [-1.636, 9.621, 17.315], [-6.645, 10.222, 17.614], [-7.175, 7.576, 18.141], [-4.12, 11.246, 18.2], [-9.419, 9.432, 17.59], [-6.578, 13.015, 17.609], [-11.904, 11.212, 18.18], [-12.019, 8.46, 18.139], [-9.353, 12.225, 17.631], [-14.594, 10.254, 18.201], [-11.64, 13.967, 18.171], [-3.242, 9.883, 20.53], [-3.503, 7.176, 20.595], [-0.509, 10.87, 20.557], [-5.804, 11.651, 20.49], [-6.017, 8.944, 20.534], [-3.062, 12.618, 20.578], [-8.427, 10.638, 20.11], [-8.715, 7.96, 20.526], [-10.805, 12.378, 20.553], [-11.064, 9.658, 20.564], [-8.133, 13.315, 20.47], [-13.559, 11.408, 20.555], [-13.78, 8.687, 20.569], [-2.205, 11.171, 22.993], [-2.452, 8.459, 22.993], [-2.698, 5.747, 22.993], [-4.671, 12.897, 22.993], [-4.918, 10.185, 22.993], [-5.164, 7.473, 22.993], [-7.383, 11.911, 22.993], [-7.63, 9.199, 22.993], [-9.849, 13.637, 22.993], [-10.095, 10.925, 22.993], [-10.342, 8.212, 22.993], [-12.561, 12.651, 22.993], [-12.808, 9.938, 22.993], [-4.178, 8.706, 25.361], [-1.219, 12.404, 25.361], [-1.466, 9.692, 25.361], [-6.644, 10.432, 25.361], [-6.89, 7.719, 25.361], [-3.931, 11.418, 25.361], [-9.356, 9.445, 25.361], [-6.397, 13.144, 25.361], [-11.821, 11.171, 25.361], [-12.068, 8.459, 25.361], [-9.109, 12.158, 25.361], [-14.534, 10.185, 25.361], [-11.575, 13.884, 25.361]]}, "structure_relaxed_by_DFT": {"cell_angstrom": [[3.205, 6.411, 0.0], [-12.822, 3.205, 0.0], [0.0, 0.0, 30.861]], "elements": ["Si", "Si", "Si", "Si", "Si", "Si", "Si", "Si", "Si", "W", "W", "W", "W", "W", "W", "W", "W", "W", "Si", "Si", "Si", "Si", "Si", "Si", "Si", "Si", "Si", "Si", "Si", "Si", "Si", "Si", "Si", "Si", "Si", "Si", "W", "W", "W", "W", "W", "W", "W", "W", "W", "Si", "Si", "Si", "Si", "Si", "Si", "Si", "Si", "Si", "Si", "Si", "Si", "Si", "Si", "Si", "Si", "Si", "Si", "W", "W", "W", "W", "W", "W", "W", "W", "W", "Si", "Si", "Si", "Si", "Si", "Si", "Si", "Si", "Si", "Au", "Au", "Au", "Au", "Au", "Au", "Au", "Au", "Au", "Au", "Au", "Au", "Au", "Au", "Au", "Au", "Au", "Au", "Au", "Au", "Au", "Au", "Au", "Au", "Au", "Au", "Au", "Au", "Au", "Au", "Au", "Au", "Au", "Au", "Au", "Au", "Au", "Au", "Au", "Au", "Au", "Au", "Au", "Au", "Au", "Au", "Au", "Au", "Au", "Au", "Au", "Au"], "positions_angstrom": [[-8.014, 4.808, 5.5], [-8.014, 8.013, 5.5], [-4.808, 4.808, 5.5], [-4.808, 8.013, 5.5], [-1.603, 4.808, 5.5], [-4.808, 1.603, 5.5], [-11.219, 4.808, 5.5], [1.602, 4.808, 5.5], [-1.603, 1.603, 5.5], [-9.616, 3.206, 6.761], [-9.616, 6.411, 6.761], [-6.411, 3.206, 6.761], [-6.411, 6.411, 6.761], [-3.206, 3.206, 6.761], [-3.206, 6.411, 6.761], [-0.0, 0.0, 6.761], [-0.0, 3.206, 6.761], [-0.0, 6.411, 6.761], [-8.014, 4.808, 8.028], [-8.014, 8.014, 8.028], [-4.808, 4.808, 8.028], [-4.808, 8.014, 8.028], [-1.603, 4.808, 8.028], [-4.808, 1.603, 8.028], [-11.219, 4.808, 8.028], [1.603, 4.808, 8.028], [-1.603, 1.603, 8.028], [-9.616, 3.206, 9.328], [-9.616, 6.411, 9.328], [-6.411, 3.206, 9.328], [-6.411, 6.411, 9.328], [-3.205, 3.206, 9.328], [-3.205, 6.411, 9.328], [0.0, 0.0, 9.328], [0.0, 3.206, 9.328], [0.0, 6.411, 9.328], [-8.014, 4.808, 10.631], [-8.014, 8.014, 10.631], [-4.808, 4.808, 10.631], [-4.808, 8.014, 10.631], [-1.603, 4.808, 10.631], [-4.808, 1.603, 10.631], [-11.219, 4.808, 10.631], [1.603, 4.808, 10.631], [-1.603, 1.603, 10.631], [-9.619, 3.213, 11.944], [-9.612, 6.407, 11.938], [-6.411, 3.204, 11.942], [-6.411, 6.418, 11.939], [-3.206, 3.207, 11.943], [-3.206, 6.411, 11.915], [-0.008, 0.005, 11.937], [0.002, 3.198, 11.943], [-0.001, 6.404, 11.942], [-8.002, 4.798, 13.25], [-8.03, 8.035, 13.241], [-4.831, 4.81, 13.24], [-4.804, 8.046, 13.236], [-1.608, 4.779, 13.236], [-4.787, 1.6, 13.241], [-11.221, 4.808, 13.254], [1.614, 4.79, 13.244], [-1.615, 1.614, 13.252], [-9.619, 3.221, 14.551], [-9.612, 6.413, 14.53], [-6.388, 3.211, 14.526], [-6.434, 6.455, 14.507], [-3.232, 3.201, 14.526], [-3.207, 6.409, 14.423], [3.198, 6.409, 14.523], [-0.002, 3.193, 14.548], [0.02, 6.369, 14.517], [-8.001, 4.821, 15.827], [-8.069, 8.03, 15.841], [-4.794, 5.108, 15.821], [-4.75, 7.987, 15.821], [-1.665, 4.829, 15.817], [-4.84, 1.317, 15.818], [-11.225, 4.814, 15.834], [1.669, 4.799, 15.851], [-1.607, 1.592, 15.83], [-4.316, 8.531, 18.13], [-1.432, 12.222, 18.189], [-1.694, 9.623, 17.258], [-6.677, 10.256, 17.69], [-7.09, 7.561, 18.045], [-4.099, 11.27, 18.149], [-9.475, 9.406, 17.582], [-6.64, 13.034, 17.679], [-12.027, 11.19, 18.136], [-12.242, 8.489, 18.016], [-9.43, 12.202, 17.667], [-14.668, 10.221, 18.18], [-11.818, 13.914, 18.115], [-3.222, 9.886, 20.435], [-3.506, 7.174, 20.508], [-0.513, 10.861, 20.476], [-5.799, 11.657, 20.396], [-6.01, 8.954, 20.429], [-3.066, 12.628, 20.495], [-8.423, 10.635, 20.042], [-8.708, 7.96, 20.362], [-10.788, 12.358, 20.429], [-11.053, 9.638, 20.415], [-8.124, 13.321, 20.292], [-13.563, 11.394, 20.483], [-13.782, 8.666, 20.458], [-2.163, 11.174, 22.806], [-2.41, 8.462, 22.806], [-2.656, 5.75, 22.806], [-4.629, 12.9, 22.806], [-4.875, 10.188, 22.806], [-5.122, 7.476, 22.806], [-7.341, 11.914, 22.806], [-7.587, 9.202, 22.806], [-9.807, 13.64, 22.806], [-10.053, 10.928, 22.806], [-10.3, 8.215, 22.806], [-12.519, 12.654, 22.806], [-12.765, 9.941, 22.806], [-4.135, 8.708, 25.173], [-1.177, 12.407, 25.173], [-1.423, 9.695, 25.173], [-6.601, 10.434, 25.173], [-6.848, 7.722, 25.173], [-3.889, 11.421, 25.173], [-9.313, 9.448, 25.173], [-6.355, 13.147, 25.173], [-11.779, 11.174, 25.173], [-12.026, 8.462, 25.173], [-9.067, 12.16, 25.173], [-14.491, 10.188, 25.173], [-11.533, 13.886, 25.173]]}, "work_of_adhesion_is_capped": "The calculated work to part is larger than the metal's own work of cohesion, so the work of adhesion is the latter. The work to part is the interface's, and a margin of under about 0.1 J/m² doesn't settle which would break first.", "run_times": ["search of a film's placings with PET-MAD (133 atoms): 69 s on 16 vCPUs (AMD EPYC).", "r²SCAN+rVV10 relaxation of a slab, 5 runs (52 to 133 atoms): 31 to 467 s each on 16 vCPUs (AMD EPYC, Intel Xeon)."]}